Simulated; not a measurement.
{"material": "amorphous Mg₀.₆Y₀.₄O₁.₂ on GaN", "family": "amorphous insulators on GaN and silicon carbide", "design": {"channel": "GaN", "host": "Mg", "guest": "Y", "share": 0.4, "nitrogen": 0}, "what": "one cell of amorphous Mg₀.₆Y₀.₄O₁.₂", "formula": "Mg30Y20O60", "method": "Quenched from the melt with the learned potential PET-MAD, which also gave the vibrations, and relaxed with its cell in r²SCAN (our DFT code). The gap with vibrations is from one snapshot, so its difference from the gap at rest is noisy. A gap is at Γ. It passes over one filled level for every 20 anions, and up to as many empty ones that are spread over fewer than ten atoms. The optical permittivity is from r²SCAN in VASP.", "check_against_measurements": {"summary": "Barriers for holes were compared with 18 photoemission values from three groups, mostly of simple oxides on GaN. A change of insulator within one group's values was 0.63 eV off, against 1.03 eV for predicting no change, but among the metal oxides alone it was hardly better than predicting no change. Barriers for electrons failed the same check (1.6 eV off, no better than no change), and oxynitrides, the interface's own dipole and the other properties are unchecked.", "properties": {"barrier for holes": {"bar": "missed, with an error in a change of 0.63 eV, where 0.5 was allowed and predicting no change gives 1.03", "least_change_taken_as_resolved": "0.65 eV"}}, "failed": {"barrier for electrons": "an error in a change of 1.63 eV, against a bar of 0.50 and 1.60 for predicting no change"}}, "caveats": ["The hybrid's gaps of these glasses can miss those of real films by about 2 eV either way. Silica's is 9.9 eV against a measured 8.9 (Afanas'ev and Stesmans, 2000), and MgO's barriers on GaN are 2.3 eV for holes and 0.1 for electrons, against a measured 1.2 and 2.8 (Supardan and colleagues, 2019)."], "caution": "Some of these results are doubtful; see the notes after them.", "quench_ps": 14.1, "partly_crystallised": false, "density_g_cm3": 3.974, "optical_permittivity_zz": 3.324, "gap_ev": {"r2scan": 3.897, "hse06": 4.835, "dielectric_dependent_pbe0": 6.029, "dielectric_dependent_pbe0_with_vibrations": 5.752}, "cations": {"Mg": {"anions_around": 4.533, "median_bond_angstrom": 2.014}, "Y": {"anions_around": 6.1, "median_bond_angstrom": 2.278}}, "largest_force_left_ev_angstrom": 0.034, "structure_from_learned_potential": {"lattice_angstrom": [[11.325, 0.0, 0.0], [0.0, 11.325, 0.0], [0.0, 0.0, 11.325]], "sites_fractional": [["Mg", 0.2338, 0.8509, 0.8535], ["O", 0.8855, 0.0236, 0.606], ["O", 0.4219, 0.7922, 0.4996], ["Y", 0.0846, 0.5606, 0.2473], ["O", 0.6832, 0.9056, 0.1459], ["Y", 0.9903, 0.8024, 0.9442], ["O", 0.5121, 0.114, 0.9064], ["O", 0.6725, 0.2063, 0.4388], ["Y", 0.159, 0.8431, 0.1776], ["O", 0.0148, 0.1988, 0.7957], ["Y", 0.3526, 0.6388, 0.3884], ["O", 0.284, 0.9715, 0.244], ["Y", 0.3368, 0.3773, 0.2265], ["Mg", 0.4405, 0.4307, 0.6463], ["O", 0.7082, 0.2441, 0.7007], ["Mg", 0.7756, 0.9513, 0.726], ["Y", 0.6819, 0.195, 0.8862], ["Y", 0.6297, 0.8641, 0.4681], ["Y", 0.1908, 0.1245, 0.7807], ["O", 0.9902, 0.2257, 0.0542], ["Mg", 0.8202, 0.2906, 0.424], ["O", 0.4583, 0.3062, 0.532], ["O", 0.3768, 0.0984, 0.6798], ["Y", 0.8287, 0.5432, 0.9927], ["O", 0.3386, 0.5615, 0.5848], ["Mg", 0.4837, 0.9762, 0.7923], ["O", 0.0372, 0.9214, 0.3284], ["Mg", 0.3211, 0.2113, 0.5573], ["O", 0.8183, 0.0645, 0.8539], ["Mg", 0.9224, 0.4684, 0.5256], ["O", 0.1365, 0.0492, 0.6116], ["O", 0.638, 0.602, 0.0893], ["Y", 0.0209, 0.2813, 0.2438], ["Mg", 0.066, 0.2014, 0.5487], ["Mg", 0.1604, 0.2805, 0.0242], ["O", 0.8834, 0.4515, 0.1491], ["Mg", 0.3966, 0.2652, 0.8957], ["Mg", 0.9707, 0.0828, 0.9493], ["O", 0.2663, 0.1573, 0.9553], ["O", 0.9765, 0.4325, 0.365], ["O", 0.6651, 0.7015, 0.3679], ["Y", 0.681, 0.0951, 0.2756], ["Mg", 0.9279, 0.0181, 0.4331], ["O", 0.8284, 0.5734, 0.6328], ["O", 0.0681, 0.5129, 0.6057], ["Mg", 0.5187, 0.2176, 0.1103], ["Mg", 0.308, 0.044, 0.0775], ["O", 0.6816, 0.1677, 0.0822], ["O", 0.7394, 0.4507, 0.4245], ["O", 0.6446, 0.7504, 0.6212], ["Mg", 0.5691, 0.6328, 0.2415], ["Mg", 0.0489, 0.7733, 0.4157], ["O", 0.5446, 0.8538, 0.9394], ["Mg", 0.6696, 0.7674, 0.0274], ["O", 0.2044, 0.3759, 0.873], ["O", 0.4885, 0.2556, 0.2753], ["Mg", 0.8704, 0.1725, 0.6968], ["O", 0.5754, 0.5284, 0.6199], ["O", 0.7831, 0.9541, 0.3677], ["O", 0.5256, 0.9989, 0.3756], ["O", 0.9321, 0.6803, 0.3141], ["Y", 0.2944, 0.9422, 0.562], ["Mg", 0.8192, 0.2876, 0.0965], ["O", 0.184, 0.7129, 0.3259], ["Y", 0.8578, 0.845, 0.2153], ["O", 0.9931, 0.9316, 0.0824], ["Y", 0.017, 0.6675, 0.6949], ["O", 0.1379, 0.7124, 0.8368], ["Mg", 0.4125, 0.767, 0.0262], ["Mg", 0.8336, 0.5284, 0.2981], ["O", 0.4352, 0.3513, 0.0465], ["Y", 0.5292, 0.5017, 0.9613], ["Y", 0.7007, 0.4386, 0.7288], ["O", 0.293, 0.096, 0.4413], ["O", 0.0869, 0.8063, 0.579], ["Mg", 0.7532, 0.6956, 0.7358], ["O", 0.279, 0.8789, 0.0168], ["Mg", 0.2074, 0.4578, 0.5298], ["Mg", 0.4517, 0.9033, 0.2455], ["O", 0.2327, 0.4773, 0.3603], ["Mg", 0.5666, 0.3624, 0.3962], ["O", 0.8335, 0.2251, 0.2619], ["Mg", 0.0201, 0.9379, 0.6761], ["O", 0.0905, 0.9621, 0.8423], ["O", 0.0269, 0.1571, 0.3924], ["O", 0.2157, 0.21, 0.2127], ["O", 0.0948, 0.681, 0.0822], ["Mg", 0.1632, 0.0696, 0.3272], ["O", 0.8379, 0.7356, 0.0364], ["O", 0.1703, 0.4347, 0.1191], ["Mg", 0.5868, 0.9975, 0.0318], ["O", 0.4328, 0.7395, 0.2051], ["O", 0.8823, 0.8089, 0.7636], ["O", 0.9215, 0.3028, 0.5864], ["O", 0.5045, 0.3751, 0.8027], ["Y", 0.1885, 0.5592, 0.9558], ["O", 0.47, 0.0534, 0.1457], ["O", 0.1917, 0.3019, 0.6174], ["Mg", 0.6883, 0.5997, 0.509], ["O", 0.7416, 0.3716, 0.9379], ["O", 0.9806, 0.5329, 0.8612], ["Mg", 0.3994, 0.1105, 0.3096], ["O", 0.3773, 0.6178, 0.9437], ["O", 0.6811, 0.5931, 0.8512], ["O", 0.6148, 0.9854, 0.6687], ["Y", 0.0539, 0.3819, 0.7558], ["O", 0.4767, 0.5039, 0.3143], ["Y", 0.5763, 0.157, 0.5901], ["Y", 0.4596, 0.6995, 0.6657], ["O", 0.3589, 0.8601, 0.7363]]}, "structure_after_r2scan": {"lattice_angstrom": [[11.172, 0.183, 0.034], [0.183, 11.423, 0.1], [0.034, 0.1, 11.354]], "sites_fractional": [["Mg", 0.237, 0.8423, 0.8506], ["O", 0.893, 0.0266, 0.6094], ["O", 0.4181, 0.7883, 0.4952], ["Y", 0.0826, 0.5628, 0.2456], ["O", 0.6649, 0.8941, 0.1556], ["Y", 0.9887, 0.8052, 0.9436], ["O", 0.5206, 0.106, 0.8994], ["O", 0.6775, 0.2041, 0.4464], ["Y", 0.1605, 0.8427, 0.1772], ["O", 0.0298, 0.194, 0.7983], ["Y", 0.3513, 0.6376, 0.3873], ["O", 0.2814, 0.971, 0.2446], ["Y", 0.3363, 0.3766, 0.2283], ["Mg", 0.4397, 0.4325, 0.6488], ["O", 0.7168, 0.2485, 0.7071], ["Mg", 0.7854, 0.9548, 0.7302], ["Y", 0.6825, 0.1975, 0.8904], ["Y", 0.6299, 0.8623, 0.4683], ["Y", 0.2041, 0.1068, 0.7772], ["O", 0.9874, 0.2275, 0.0542], ["Mg", 0.8277, 0.285, 0.4313], ["O", 0.4677, 0.3135, 0.5342], ["O", 0.3903, 0.1026, 0.664], ["Y", 0.8309, 0.5442, 0.9946], ["O", 0.3331, 0.5615, 0.5822], ["Mg", 0.4961, 0.9664, 0.7939], ["O", 0.033, 0.9217, 0.3251], ["Mg", 0.331, 0.222, 0.5486], ["O", 0.8243, 0.0674, 0.8559], ["Mg", 0.9212, 0.4652, 0.5287], ["O", 0.1509, 0.0384, 0.6053], ["O", 0.6377, 0.6009, 0.091], ["Y", 0.0149, 0.2884, 0.2409], ["Mg", 0.0789, 0.1957, 0.5422], ["Mg", 0.1604, 0.2788, 0.0268], ["O", 0.8841, 0.4522, 0.1527], ["Mg", 0.3785, 0.288, 0.8952], ["Mg", 0.9763, 0.0846, 0.9506], ["O", 0.2681, 0.1578, 0.9511], ["O", 0.9795, 0.4352, 0.3672], ["O", 0.6614, 0.6978, 0.3699], ["Y", 0.6745, 0.1066, 0.2833], ["Mg", 0.925, 0.0157, 0.4356], ["O", 0.824, 0.573, 0.6368], ["O", 0.0655, 0.5104, 0.609], ["Mg", 0.5132, 0.2145, 0.1058], ["Mg", 0.3056, 0.0413, 0.0733], ["O", 0.6806, 0.1633, 0.0847], ["O", 0.7416, 0.4485, 0.4323], ["O", 0.6337, 0.7473, 0.6195], ["Mg", 0.5686, 0.6324, 0.2422], ["Mg", 0.0416, 0.7715, 0.4118], ["O", 0.546, 0.8527, 0.9395], ["Mg", 0.6675, 0.764, 0.0325], ["O", 0.2165, 0.379, 0.8742], ["O", 0.4933, 0.2489, 0.2751], ["Mg", 0.8814, 0.1717, 0.7022], ["O", 0.5714, 0.5311, 0.6263], ["O", 0.7787, 0.9565, 0.3682], ["O", 0.5093, 0.9966, 0.3842], ["O", 0.9262, 0.6824, 0.3095], ["Y", 0.3262, 0.9614, 0.5446], ["Mg", 0.8125, 0.2904, 0.0968], ["O", 0.1806, 0.7107, 0.3237], ["Y", 0.854, 0.847, 0.214], ["O", 0.9904, 0.9338, 0.0794], ["Y", 0.007, 0.6625, 0.698], ["O", 0.1363, 0.7105, 0.8331], ["Mg", 0.4127, 0.7653, 0.0261], ["Mg", 0.8307, 0.5286, 0.302], ["O", 0.4322, 0.3543, 0.048], ["Y", 0.533, 0.5013, 0.9643], ["Y", 0.7016, 0.441, 0.7336], ["O", 0.2808, 0.1202, 0.4319], ["O", 0.0538, 0.7956, 0.5745], ["Mg", 0.7419, 0.6988, 0.7384], ["O", 0.2777, 0.8795, 0.0136], ["Mg", 0.2045, 0.459, 0.5275], ["Mg", 0.4635, 0.9024, 0.2402], ["O", 0.2339, 0.4778, 0.3594], ["Mg", 0.5711, 0.3618, 0.3967], ["O", 0.8241, 0.2358, 0.2627], ["Mg", 0.032, 0.9339, 0.6683], ["O", 0.0937, 0.956, 0.8369], ["O", 0.0157, 0.159, 0.3913], ["O", 0.2147, 0.2103, 0.205], ["O", 0.097, 0.6837, 0.081], ["Mg", 0.1544, 0.0702, 0.3215], ["O", 0.8383, 0.7355, 0.0409], ["O", 0.1686, 0.4352, 0.1193], ["Mg", 0.5877, 0.9959, 0.0315], ["O", 0.4293, 0.7409, 0.2045], ["O", 0.8713, 0.8036, 0.7743], ["O", 0.9304, 0.2999, 0.5895], ["O", 0.5046, 0.3775, 0.8062], ["Y", 0.1872, 0.5592, 0.9539], ["O", 0.4659, 0.0543, 0.1423], ["O", 0.1967, 0.3016, 0.6154], ["Mg", 0.6839, 0.5978, 0.513], ["O", 0.7357, 0.3746, 0.9477], ["O", 0.986, 0.5254, 0.8657], ["Mg", 0.3888, 0.1107, 0.2997], ["O", 0.3777, 0.6215, 0.941], ["O", 0.6812, 0.5921, 0.855], ["O", 0.6241, 0.9814, 0.6663], ["Y", 0.0632, 0.3762, 0.7556], ["O", 0.4785, 0.5009, 0.3106], ["Y", 0.5849, 0.1608, 0.6032], ["Y", 0.449, 0.6982, 0.6624], ["O", 0.3606, 0.8689, 0.732]]}, "notes_on_the_results": {"known_limit": "Against 12 measured cases on GaN and SiC, ten of this method's conduction edges were within about 0.8 eV, as often high as low. MgO's was about 3 eV too low, and that of an oxide of Al and Ti 1.5 eV too high. So a change in the barrier for electrons between insulators was no better than predicting none. "}, "run_times": ["r²SCAN and HSE06 on the channel's crystal in our DFT code (4 atoms): 11 s on 16 vCPUs (Intel Xeon).", "melt, quench and vibrations of the glass with PET-MAD, 6 runs (110 atoms): 3,032 to 3,095 s each on 4 vCPUs (AMD EPYC).", "r²SCAN relaxation of the glass in our DFT code, 6 runs (110 atoms): 83 to 278 s each on 16 vCPUs (AMD EPYC, Intel Xeon).", "levels of the glass in our DFT code, once with HSE06 and twice with dielectric-dependent PBE0, 6 runs (110 atoms): 227 to 669 s each on 16 vCPUs (AMD EPYC, Intel Xeon).", "melt and quench of the insulator on the channel with PET-MAD, 10 runs (298 atoms): 686 to 2,311 s each on 16 vCPUs (AMD EPYC, Intel Xeon).", "r²SCAN relaxation of the stack in our DFT code, 10 runs (388 atoms): 307 to 519 s each on 16 vCPUs (AMD EPYC, Intel Xeon)."]}